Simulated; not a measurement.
{"formula": "Cs3As", "space_group": "P6_3cm", "property": "the gap and the moments in a hybrid functional", "method": {"name": "a hybrid functional, starting from the crystal as relaxed in r²SCAN+rVV10", "program": "dft", "settings": {"hybrid": "B3LYP"}, "run_in": "B3LYP", "as_run": ["The DFT code calculated the crystal as relaxed in r²SCAN+rVV10, with no atom moved, in B3LYP, which has 20% exact exchange at every range, with parameters fitted to molecules."], "in_general": "Bands and any moments are made self-consistent in the hybrid from the ground state's magnetic order, with atoms held and without spin–orbit coupling. The less a crystal screens, the more exact exchange it needs. In our tests against 125 nonmagnetic solids' measured gaps, HSE06 was mostly nearer where PBE0 gave under 5 eV, which averaged 0.5 too wide. PBE0 was nearer above. Beyond 6.5 eV both fell short. The DFT code gives the levels and the moments, and our own scripts find the band edges among them."}, "notes": ["The DFT code calculated the crystal as relaxed in r²SCAN+rVV10, with no atom moved, in B3LYP, which has 20% exact exchange at every range, with parameters fitted to molecules."], "values": {"band_gap_by_B3LYP_in_eV": 1.03}, "structure": {"cell": {"a": 10.652, "c": 11.097}, "sites": [["Cs", "2a", 0, 0, 0], ["Cs", "4b", "1/3", "2/3", 0.1554], ["Cs", "6c", 0.29, 0, 0.2556], ["Cs", "6c", 0.3705, 0, 0.926], ["As", "6c", 0.3271, 0, 0.5894]], "relaxed_in": "r²SCAN+rVV10", "starting_structure": "a measured one from the Crystallography Open Database"}, "notes_on_the_results": {"notes": ["Band gap (B3LYP): 1.03 eV, indirect, from M to Γ. The least direct gap is 1.06 eV, at Γ. r²SCAN+rVV10's own gap is 0.39 eV, from a point near k = (0.25, 0, 0) to Γ, and its least direct gap is 0.40 eV. Here k is in the reciprocal axes of the conventional cell."]}, "run_times": {"this_calculation": ["B3LYP single point (24 atoms, 2×2×2 k-mesh): 17 s on 32 vCPUs (AMD EPYC).", "B3LYP single point with band energies (24 atoms, 2×2×2 k-mesh, bands at 4 k-points): 77 s on 32 vCPUs (AMD EPYC).", "Together these used 50 vCPU-minutes."]}}